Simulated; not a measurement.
{"formula": "Os2Al3", "space_group": "I4/mmm", "property": "plasma frequency and Fermi velocity", "method": {"name": "r²SCAN", "program": "The DFT code and BoltzTraP2 26.3.1", "known_error": "In our tests on 28 metals, its plasma frequencies missed the measured ones by 13% in the median and were mostly too high, most of all in the magnets Fe and FeSn, at 1.7 and 2.6 times the measured."}, "notes": ["BoltzTraP2 interpolated the bands from 264 irreducible k-points. The sums over the Fermi surface are at 300 K, without spin–orbit coupling. The plasma frequency is Drude's, unscreened. All electrons are taken to have one mean free path λ, which isn't calculated. Correlations that make electrons heavier are left out."], "structure": {"cell": {"a": 3.106, "c": 14.168}, "sites": [["Os", "4e", 0, 0, 0.3933], ["Al", "2a", 0, 0, 0], ["Al", "4e", 0, 0, 0.1958]], "relaxed_in": "r²SCAN", "starting_structure": "a calculated one from the Materials Project"}, "values": {"plasma_frequency_eV": 4.45, "rms_fermi_velocity_1e5_m_per_s": 5.99, "resistivity_times_mean_free_path_1e-16_ohm_m2": 16.0, "lowest_plasma_frequency_eV": 2.54, "highest_plasma_frequency_eV": 5.15, "resistivity_times_mean_free_path_along_best_axis_1e-16_ohm_m2": 12.3, "resistivity_times_mean_free_path_along_worst_axis_1e-16_ohm_m2": 40.7}, "ground_state": {"method": "r²SCAN", "program": "dft", "energy_above_hull_meV_per_atom": 12, "magnetic_order": "none"}, "notes_on_the_results": {"notes": ["The plasma frequency is 5.15 eV in the ab plane and 2.54 along c, with a root mean square of 4.45. On their own k-mesh, these sums have 0.29 states per eV and atom at the Fermi level.", "The resistivity times λ is 12.3 × 10⁻¹⁶ Ω m² in the ab plane and 40.7 along c, with a harmonic mean of 16.0.", "The remaining notes are on the crystal's structure and ground state.", "Spin–orbit coupling takes the ground state's density of states at the Fermi level from 0.29 to 0.36 per eV per atom."]}, "run_times": {"this_property": ["r²SCAN single point with band energies, 3 runs (5 atoms, 675 k-points): from 9 s (bands at 108 k-points) to 13 s (bands at 264 k-points) on 4 vCPUs, summing to 31 s.", "BoltzTraP2, band interpolation and Boltzmann transport, 2 runs (5 atoms, 4 bands): 7 s (108 irreducible k-points) and 8 s (264 irreducible k-points) on 4 vCPUs (AMD EPYC).", "Together these used 3.1 vCPU-minutes."]}}